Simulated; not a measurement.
{"property": "hyperfine couplings of a paramagnetic defect, as ESR and ENDOR would see them", "host": "β-Si₃N₄", "formula": "Si3N4", "defect": "Al on a site of Si", "symbol": "Al_Si", "charge": 0, "spin_S": "1/2", "method": "Every coupling is calculated by DFT, and not measured, in the plane-wave PAW program VASP 6.6.1 (a patched build), with the tensors as in Szász, Hornos, Marsman and Gali (Phys. Rev. B 88, 075202). Each is under its method's name: the screened hybrid HSE06; DD-PBE0, an unscreened hybrid with a share of 1/ε∞ = 0.248 of exact exchange (with ε∞ from r²SCAN in our DFT code); the meta-GGA r²SCAN; or the GGA PBEsol. With less exact exchange a trapped carrier tends to spread further. The cell has 168 sites, on r²SCAN's lattice from our DFT code, with the Γ point alone, a cutoff of 400 eV and the PAW files Al_GW, N and Si_GW. The starting structure and the spin came from an earlier search over sites, shapes and spins, in r²SCAN and HSE06 in our DFT code. HSE06 relaxed it at that spin, aiming at forces under 0.05 eV/Å. Each method was then made self-consistent at that one structure and spin, from HSE06's orbitals. The contact term includes VASP's perturbative term for the core's polarisation at N, which VASP finds with a GGA's potential in every method. It leaves out the frozen core's polarisation at Al and Si. The calculation is scalar-relativistic, with no spin–orbit coupling, and so has no g shift and no orbital term. It has no vibrations either. Nuclear spins, moments and abundances are from EasySpin's table, after Stone (IAEA INDC(NDS)-0658 and 0650).", "lab_check": "For nuclei other than transition-metal guests' own, the method passed its check against 73 measured couplings of 45 centres: HSE06's median error in a coupling's size was 7%, with 65 within 30%. DD-PBE0's was 7%, r²SCAN's 10% and PBEsol's 19%. HSE06's median error in 16 measured quadrupole couplings' sizes was 8%, and 58 of 71 centres had the point group of their source's model. Signs weren't checked, and many of the measured values were read from abstracts or from others' tables. Another 8 measured centres have no finished calculation.", "known_error": "In tests in HSE06 on a few centres, the largest coupling of the atom with the most spin changed by up to 7% in a cell twice as large (5 centres, in SiC, AlN, Si₃N₄ and HfO₂), by up to 3% with a higher cutoff and finer grids (9 centres), and by under 1% when relaxed further (10). In the first two of those tests, weaker couplings changed by up to 11% and 6%. All of those were at the Γ point. For five more centres in smaller cells of InGaZnO₄, In₂O₃ and ZnO, three of them at a mean-value point, the higher cutoff and finer grids changed none by over 4%. In narrower gaps the spin reaches further, and the errors are larger: for Se⁺ in Si, in PBEsol, 512 sites on a mesh changed the nearest Si's coupling by about 20%, and a weaker one by over a factor of two. Each PAW file was tested on a few small radicals or free ions, against all-electron X2C in PySCF in the same functional, with the coupling's operator by our own code. Each isotope below has VASP's error in a for the worst test with s-like spin, and for the worst with pure p or d spin, whose a comes from polarisation alone, where there was such a test. Those errors are percentages of the all-electron HSE06 value, and a positive one lies on the side away from zero. With p or d spin, much of r²SCAN's and PBEsol's difference from HSE06 in a is this error in the core's treatment, so b and the atoms' spins compare the functionals more fairly. The field gradients weren't tested in that way. Quadrupole couplings of B, Zn, Ga, Ge and In may be somewhat off. Searching 61 defects again, with three times the random moves, found a lower state at 7 of their 183 stable charges (4%).", "definitions": "Couplings are for H = S·A·I, with the state's whole spin S, and include the sign of the isotope's magnetic moment. The isotropic part a is the contact term. The axial part b is half of the dipolar principal value of largest size, so an axial tensor has a + 2b along its axis and a − b across it. At g = 2, 28.0 MHz splits a line by 1 mT. Vzz is the electric field gradient's principal value of largest size, and η is |Vxx − Vyy|/|Vzz|. In the methods other than HSE06, b and Vzz are from the principal values whose axes lie nearest to HSE06's. An atom's spin is the net spin, in electrons, of all the space that is nearer to it than to any other atom, so a vacancy's is shared among its neighbours. The parts by angular momentum are those within its PAW sphere, which misses much of a diffuse orbital and can take in some of a neighbour's. Places are in Å from the defect's middle. They and the axes are in the Cartesian frame of the primitive cell below. A small v is a vacancy.", "notes": ["The quadrupole coupling of Al may be somewhat too small, through its PAW file."], "structure_in_HSE06": {"in_words": "One Al lies on a 4-fold site of Si, with 4 N at 1.81 to 1.91 Å.", "atoms_as_element_x_y_z_spin": ["Al 0.00 0.00 0.00 0.00", "N -1.41 -1.14 0.00 0.00", "N 0.04 0.95 -1.54 0.01", "N 0.04 0.95 1.54 0.01", "N 1.51 -1.16 0.00 0.68"]}, "spin_on_all_atoms_by_element": {"HSE06": {"Al": 0.0, "N": 1.0, "Si": 0.0}, "DD-PBE0": {"Al": 0.0, "N": 1.0, "Si": 0.0}, "r²SCAN": {"Al": 0.0, "N": 1.01, "Si": -0.01}, "PBEsol": {"Al": 0.0, "N": 0.99, "Si": 0.01}}, "isotopes": {"²⁷Al": {"I": "5/2", "γ/2π_MHz/T": 11.103, "Q_barn": 0.1466, "natural_abundance_percent": 100.0, "tests_on_radicals": {"with s-like spin": {"all_electron_a_in_HSE06_MHz": 640, "VASP's_error_percent": {"HSE06": -1, "r²SCAN": -5, "PBEsol": 0}}, "with pure p spin": {"all_electron_a_in_HSE06_MHz": -118, "VASP's_error_percent": {"HSE06": 4, "r²SCAN": 11, "PBEsol": -4}}, "VASP's_error_in_b_in_HSE06_percent": 0}}, "¹⁴N": {"I": "1", "γ/2π_MHz/T": 3.078, "Q_barn": 0.02044, "natural_abundance_percent": 99.632, "tests_on_radicals": {"with s-like spin": {"all_electron_a_in_HSE06_MHz": 127, "VASP's_error_percent": {"HSE06": 2, "r²SCAN": 13, "PBEsol": 5}}, "with pure p spin": {"all_electron_a_in_HSE06_MHz": 26.2, "VASP's_error_percent": {"HSE06": 6, "r²SCAN": 67, "PBEsol": 22}}, "VASP's_error_in_b_in_HSE06_percent": 3}}, "²⁹Si": {"I": "1/2", "γ/2π_MHz/T": -8.465, "natural_abundance_percent": 4.6832, "tests_on_radicals": {"with s-like spin": {"all_electron_a_in_HSE06_MHz": -416, "VASP's_error_percent": {"HSE06": 1, "r²SCAN": -5, "PBEsol": 2}}, "with pure p spin": {"all_electron_a_in_HSE06_MHz": -145, "VASP's_error_percent": {"HSE06": 3, "r²SCAN": -15, "PBEsol": 8}}, "VASP's_error_in_b_in_HSE06_percent": -1}}}, "about_the_shells": "No symmetry was imposed on the runs. The approximate point group has those of the crystal's operations that keep the nearby atoms within 0.07 Å (0.2 Å in a flexible network, if its bonds match), and the main spins and their couplings within 15%, in HSE06 or on a mesh if one was run. Spins and tensors are averaged over it, since the supercell and its k-point often have less symmetry than the defect. Where they split like nuclei by more than that, the group found is too low. A shell is the nuclei of one element that lie about as far from the defect's middle and whose principal values match within about 5% of the largest, by symmetry or by chance. Its values are their mean, and its place, neighbours and axis are those of one of them. Only the defect's own atoms, those with the most spin and the most strongly coupled are given, and none that lies nearly as close to the defect's image in the next cell. The values are for one frozen structure, whose spin can be gathered on fewer atoms than ESR finds. A real centre that hops or tunnels between like distortions shows their average, and one on another of the host's sites may differ.", "approximate_point_group": "Cs", "shells": [{"nucleus": "²⁷Al", "count": 1, "role": "the defect's own", "place_Å": "0.00 0.00 0.00", "from_the_nearest_atom_with_the_most_spin_Å": 1.91, "neighbours": "4 N at 1.81 to 1.91 Å", "spin_on_each_atom": {"HSE06": -0.002, "DD-PBE0": -0.002, "r²SCAN": -0.003, "PBEsol": -0.001}, "spin_in_its_sphere_in_HSE06": {"s": -0.002, "p": -0.004, "d": 0.002}, "isotropic_a_MHz": {"HSE06": -19.2, "DD-PBE0": -19.2, "r²SCAN": -18.1, "PBEsol": -12.9}, "axial_b_MHz": {"HSE06": 0.44, "DD-PBE0": 0.44, "r²SCAN": 0.33, "PBEsol": 0.33}, "principal_values_in_HSE06_MHz": [-19.8, -19.4, -18.3], "axis_of_b_in_HSE06": "0.71 -0.70 0.00", "quadrupole_coupling_eQVzz/h_MHz": {"HSE06": 7.91, "DD-PBE0": 7.95, "r²SCAN": 7.05, "PBEsol": 6.18}, "η_in_HSE06": 0.43}, {"nucleus": "¹⁴N", "count": 1, "role": "the one with the most spin in HSE06", "place_Å": "1.51 -1.16 0.00", "neighbours": "2 Si at 1.77 Å and 1 Al at 1.91 Å", "spin_on_each_atom": {"HSE06": 0.685, "DD-PBE0": 0.689, "r²SCAN": 0.599, "PBEsol": 0.441}, "spin_in_its_sphere_in_HSE06": {"s": 0.018, "p": 0.461}, "isotropic_a_MHz": {"HSE06": 24.4, "DD-PBE0": 24.0, "r²SCAN": 39.0, "PBEsol": 11.7}, "core's_part_of_a_in_HSE06_MHz": -33.9, "axial_b_MHz": {"HSE06": 34.0, "DD-PBE0": 34.2, "r²SCAN": 30.4, "PBEsol": 21.6}, "principal_values_in_HSE06_MHz": [92.5, -9.61, -9.55], "axis_of_b_in_HSE06": "0.00 0.00 1.00", "quadrupole_coupling_eQVzz/h_MHz": {"HSE06": 3.93, "DD-PBE0": 3.97, "r²SCAN": 3.18, "PBEsol": 1.81}, "η_in_HSE06": 0.51}, {"nucleus": "²⁹Si", "count": 2, "place_Å": "3.11 -0.40 0.00", "from_the_nearest_atom_with_the_most_spin_Å": 1.77, "neighbours": "4 N at 1.72 to 1.77 Å", "spin_on_each_atom": {"HSE06": 0.001, "DD-PBE0": 0.001, "r²SCAN": -0.002, "PBEsol": 0.002}, "spin_in_its_sphere_in_HSE06": {"s": -0.003, "p": -0.006, "d": 0.005}, "isotropic_a_MHz": {"HSE06": 25.0, "DD-PBE0": 25.0, "r²SCAN": 22.9, "PBEsol": 15.7}, "axial_b_MHz": {"HSE06": 0.2, "DD-PBE0": 0.2, "r²SCAN": 0.21, "PBEsol": 0.22}, "principal_values_in_HSE06_MHz": [25.4, 24.8, 24.7], "axis_of_b_in_HSE06": "0.20 0.98 0.00"}, {"nucleus": "¹⁴N", "count": 2, "place_Å": "1.44 -1.10 -2.82", "from_the_nearest_atom_with_the_most_spin_Å": 2.82, "neighbours": "3 Si at 1.74 to 1.76 Å", "spin_on_each_atom": {"HSE06": 0.109, "DD-PBE0": 0.108, "r²SCAN": 0.114, "PBEsol": 0.101}, "spin_in_its_sphere_in_HSE06": {"s": 0.004, "p": 0.081}, "isotropic_a_MHz": {"HSE06": 7.28, "DD-PBE0": 7.18, "r²SCAN": 9.04, "PBEsol": 4.26}, "core's_part_of_a_in_HSE06_MHz": -6.08, "axial_b_MHz": {"HSE06": 6.22, "DD-PBE0": 6.17, "r²SCAN": 6.41, "PBEsol": 5.26}, "principal_values_in_HSE06_MHz": [19.7, 1.06, 1.05], "axis_of_b_in_HSE06": "0.00 0.00 1.00", "quadrupole_coupling_eQVzz/h_MHz": {"HSE06": -1.28, "DD-PBE0": -1.29, "r²SCAN": -1.27, "PBEsol": -1.34}, "η_in_HSE06": 0.04}, {"nucleus": "²⁹Si", "count": 4, "place_Å": "3.04 -0.42 -2.90", "from_the_nearest_atom_with_the_most_spin_Å": 3.36, "neighbours": "4 N at 1.73 to 1.74 Å", "spin_on_each_atom": {"HSE06": 0.0, "DD-PBE0": 0.0, "r²SCAN": 0.0, "PBEsol": 0.001}, "spin_in_its_sphere_in_HSE06": {"s": -0.001, "p": -0.001, "d": 0.001}, "isotropic_a_MHz": {"HSE06": 4.87, "DD-PBE0": 4.81, "r²SCAN": 5.44, "PBEsol": 4.17}, "axial_b_MHz": {"HSE06": -0.48, "DD-PBE0": -0.49, "r²SCAN": -0.46, "PBEsol": -0.34}, "principal_values_in_HSE06_MHz": [5.44, 5.27, 3.9], "axis_of_b_in_HSE06": "-0.46 -0.32 0.83"}, {"nucleus": "²⁹Si", "count": 2, "place_Å": "0.03 -0.04 -2.91", "from_the_nearest_atom_with_the_most_spin_Å": 3.45, "neighbours": "4 N at 1.69 to 1.76 Å", "spin_on_each_atom": {"HSE06": 0.0, "DD-PBE0": 0.0, "r²SCAN": 0.0, "PBEsol": 0.001}, "spin_in_its_sphere_in_HSE06": {"s": -0.001, "p": -0.001, "d": 0.001}, "isotropic_a_MHz": {"HSE06": 4.79, "DD-PBE0": 4.72, "r²SCAN": 5.38, "PBEsol": 4.11}, "axial_b_MHz": {"HSE06": -0.41, "DD-PBE0": -0.41, "r²SCAN": -0.38, "PBEsol": -0.28}, "principal_values_in_HSE06_MHz": [5.27, 5.12, 3.98], "axis_of_b_in_HSE06": "0.49 -0.34 0.80"}, {"nucleus": "²⁹Si", "count": 2, "place_Å": "5.47 -1.60 -1.46", "from_the_nearest_atom_with_the_most_spin_Å": 4.25, "neighbours": "4 N at 1.73 to 1.74 Å", "spin_on_each_atom": {"HSE06": 0.0, "DD-PBE0": 0.0, "r²SCAN": -0.001, "PBEsol": -0.001}, "isotropic_a_MHz": {"HSE06": 1.43, "DD-PBE0": 1.4, "r²SCAN": 1.77, "PBEsol": 1.73}, "axial_b_MHz": {"HSE06": -0.16, "DD-PBE0": -0.16, "r²SCAN": -0.13, "PBEsol": -0.1}, "principal_values_in_HSE06_MHz": [1.64, 1.55, 1.11], "axis_of_b_in_HSE06": "0.98 -0.12 -0.18"}, {"nucleus": "²⁹Si", "count": 2, "place_Å": "-1.00 -4.35 -1.45", "from_the_nearest_atom_with_the_most_spin_Å": 4.31, "neighbours": "4 N at 1.72 to 1.74 Å", "spin_on_each_atom": {"HSE06": 0.0, "DD-PBE0": 0.0, "r²SCAN": -0.001, "PBEsol": -0.001}, "isotropic_a_MHz": {"HSE06": 1.27, "DD-PBE0": 1.23, "r²SCAN": 1.58, "PBEsol": 1.59}, "axial_b_MHz": {"HSE06": -0.15, "DD-PBE0": -0.15, "r²SCAN": -0.13, "PBEsol": -0.09}, "principal_values_in_HSE06_MHz": [1.47, 1.37, 0.96], "axis_of_b_in_HSE06": "0.60 0.78 0.16"}], "agreement_between_methods": {"about": "Each is against HSE06. The overlap is 1 − Σ|s − s′|/Σ(|s| + |s′|) over all atoms, and is 1 where their spins are the same. The counts and the mean are over the shells above that have a principal value of 5 MHz or more in HSE06, and the mean is of the changes' sizes, in the principal value whose axis lies nearest to that of HSE06's largest. DD-PBE0 has nearly HSE06's share of exact exchange in this host, so their agreement is little test.", "DD-PBE0": {"overlap_of_the_atoms'_spins": 1.0, "shells_with_the_same_sign_of_a": "6 of 6", "same_strongest_shell": true, "mean_change_in_the_largest_principal_value_percent": 1}, "r²SCAN": {"overlap_of_the_atoms'_spins": 0.91, "shells_with_the_same_sign_of_a": "6 of 6", "same_strongest_shell": true, "mean_change_in_the_largest_principal_value_percent": 9}, "PBEsol": {"overlap_of_the_atoms'_spins": 0.74, "shells_with_the_same_sign_of_a": "6 of 6", "same_strongest_shell": true, "mean_change_in_the_largest_principal_value_percent": 27}}, "host_crystal": {"space_group": "P6_3/m", "primitive_cell_Å": ["0.0000 0.0000 -2.9061", "3.8027 -6.5865 0.0000", "-7.6055 0.0000 0.0000"], "supercell_matrix": [[0, 2, 1], [0, 1, -1], [-4, -1, 0]], "nearest_image_Å": 13.2}, "run_times": ["a rough start in PBEsol or PBEsol+U, an HSE06 relaxation, and the couplings in HSE06 and then in the three other methods, in VASP (168 atoms): 4,432 s on 16 vCPUs (AMD EPYC)."]}